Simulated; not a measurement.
{"formula": "C15H13Br4NO4", "space_group": "P-1", "property": "refractive index and optical absorption", "method": {"name": "r²SCAN+rVV10 by independent particles, moved to HSE06's gap, without excitons, local fields, phonons or spin–orbit coupling", "program": "dft", "known_error": "In our tests on three crystals of molecules or rare-gas atoms the refractive index was 6 to 9% too high, partly because their relaxed cells are denser than the measured ones."}, "notes": ["Local fields, which are strong in a molecule or a molecular ion, would lower the index most along its bonds, and can halve the birefringence, though they hardly changed a carbonate's.", "The onsets rest on HSE06's gap, which is too narrow in such crystals, and leave out excitons, which lower a real edge and so take back much of that error, or reverse it. In our two tests, that gap lay 0.3 and 0.4 eV above the measured edge of absorption.", "Coordinates of k are in the reciprocal axes of the conventional cell.", "The remaining notes are on the crystal's structure and ground state.", "In a crystal of molecules, the gap in r²SCAN+rVV10 was typically 35 to 45% narrower than by G₀W₀ in our tests."], "structure": {"cell": {"a": 8.964, "b": 9.547, "c": 11.061, "alpha": 85.38, "beta": 69.74, "gamma": 77.23}, "sites": [["C", "2i", 0.0149, 0.3676, 0.4035], ["C", "2i", 0.0668, 0.148, 0.0595], ["C", "2i", 0.1116, 0.292, 0.0227], ["C", "2i", 0.2339, 0.9269, 0.4676], ["C", "2i", 0.2472, 0.6206, 0.6017], ["C", "2i", 0.2511, 0.7618, 0.6327], ["C", "2i", 0.2634, 0.4363, 0.0729], ["C", "2i", 0.3028, 0.7235, 0.1327], ["C", "2i", 0.3394, 0.5028, 0.6414], ["C", "2i", 0.3479, 0.7794, 0.7011], ["C", "2i", 0.3664, 0.4507, 0.1498], ["C", "2i", 0.3865, 0.5867, 0.1793], ["C", "2i", 0.4402, 0.5188, 0.7113], ["C", "2i", 0.4506, 0.3292, 0.1919], ["C", "2i", 0.4455, 0.6604, 0.7407], ["H", "2i", 0.0232, 0.8628, 0.9831], ["H", "2i", -0.0148, 0.8638, 0.8362], ["H", "2i", 0.0559, 0.2667, 0.3507], ["H", "2i", 0.0441, 0.4569, 0.3374], ["H", "2i", 0.0058, 0.38, 1.049], ["H", "2i", 0.0717, 0.3628, 0.4765], ["H", "2i", 0.172, 0.0607, 0.024], ["H", "2i", 0.1392, 0.0013, 0.4409], ["H", "2i", 0.1778, 0.3004, 0.9196], ["H", "2i", 0.2877, 0.838, 0.3997], ["H", "2i", 0.2938, 0.7112, 0.0393], ["H", "2i", 0.3278, 0.9821, 0.4692], ["H", "2i", 0.4391, 0.2245, 0.1697], ["O", "2i", 0.158, 0.6059, 0.529], ["O", "2i", 0.1555, 0.8746, 0.5951], ["O", "2i", 0.2171, 0.311, 0.0927], ["O", "2i", 0.2258, 0.5281, 0.9996], ["N", "2i", 0.4753, 0.599, 0.2486], ["Br", "2i", 0.0744, 0.7733, 0.2461], ["Br", "2i", 0.3284, 0.3168, 0.6047], ["Br", "2i", 0.351, 0.9684, 0.7377], ["Br", "2i", 0.4144, 0.8799, 0.1174]], "relaxed_in": "r²SCAN+rVV10", "starting_structure": "a measured one from the Crystallography Open Database"}, "values": {"refractive_index_at_long_wavelengths": 1.85, "electronic_permittivity": 3.41, "refractive_index_at_589_nm": 1.92, "refractive_index_at_589_nm_by_polarisation": {"at 47° from c": 1.64, "at 11° from b": 1.99, "at 35° from a": 2.11}, "birefringence_at_long_wavelengths": 0.37, "birefringence_at_589_nm": 0.469, "abbe_number": 13, "onset_of_direct_absorption_at_1_per_μm_eV": 3.32, "onset_above_band_gap_eV": 0.01, "onset_of_direct_absorption_at_10_per_μm_eV": 3.37, "direct_absorption_at_589_nm_per_μm": 0, "efficiency_of_an_ideal_solar_cell_0.5_μm_thick_by_direct_absorption_percent": 2.2}, "ground_state": {"method": "r²SCAN+rVV10", "program": "dft", "energy_above_hull_meV_per_atom": 309, "magnetic_order": "none"}, "notes_on_the_results": {"notes": ["Every transition is moved up by 0.71 eV, which makes the least direct gap 3.32 eV, as in HSE06. That is also its band gap, to within 0.02 eV.", "The transition across r²SCAN+rVV10's least direct gap, at a point near k = (−0.05, 0.23, 0.25), is weak: its Kane energy 2|p|²/m is 0.23 eV, as a mean over polarisations. The first transition at that point whose mean Kane energy is 1 eV or more lies 0.62 eV higher. But absorption is strong just above that gap, so the transition across the least direct gap doesn't describe the edge.", "Some polarisation reaches 1 per μm at 3.32 eV, and at 3.94 eV all of them do, a spread of 0.62 eV. The first polarisation lies at 12° from b and the last at 46° from c, 66° apart.", "Up to 10 eV, the mean ε₂, smoothed by 0.1 eV, has peaks of 4.1 at 4.0 eV, 2.4 at 5.8 eV and 1.4 at 7.5 eV.", "The remaining notes are on the crystal's structure and ground state.", "Its volume ends 6% smaller than in the measured structure from which it began. The calculation leaves out thermal and zero-point expansion."]}, "run_times": {"this_property": ["HSE06 single point with band energies (74 atoms, 8 k-points, bands at 7 k-points): 62 s on 32 vCPUs (Intel Xeon).", "r²SCAN+rVV10 single point with independent-particle optics (74 atoms, 24 k-points, 326 bands, k·p interpolation between the k-points): 50 s on 16 vCPUs (AMD EPYC).", "r²SCAN+rVV10 single point with independent-particle optics (74 atoms, 24 k-points, 1 k-point for the optics, 108 empty bands): 58 s on 16 vCPUs (Intel Xeon).", "Together these used 62 vCPU-minutes."]}}